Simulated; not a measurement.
{"material": "amorphous SiO₂/largely crystalline HfO₂ with an oxide layer of 75% Nb and 25% Ac", "family": "dipole layers between amorphous silica and largely crystalline hafnia", "design": {"dopant": "Ac", "codopant": "Nb", "share": 75}, "added_cations_1e14_per_cm2": {"Ac": 1.81, "Nb": 5.44}, "method": "Learned potentials made this structure. NEP89 quenched the two films, and PET-MAD relaxed them, and then, with every mass set to 25 u, melted the middle of the stack at 5000 K, held it at 3200 K for 4.5 ps, cooled it to 1400 K in 9 ps and then to 100 K, and relaxed it. r²SCAN at 500 eV (PAW, Γ point, dipole correction) then relaxed it for up to 12 steps, towards 0.12 eV/Å. Atoms tagged 0 stayed where the potentials put them, and those tagged 2 moved as one body. The undoped stacks' and crystalline oxides' values were calculated beforehand in the DFT code, with the same PAW files. A threshold shift is the vacuum step of a blank, which is the same stack with a layer of HfO₂, less this stack's.", "check_against_measurements": "This method missed its check: for six elements, differences between mean shifts were 0.32 V off, where 0.25 was allowed and predicting no change gives 0.44. That supports a large change's direction, and not its size. The other quantities are unchecked. No measured shift was compared for Ac. No measured shift was compared for Nb.", "limits": "There is no silicon channel, gate metal or fixed charge, and the layer was put at the interface by hand. The potentials have no explicit long-range electrostatics. PET-MAD's energies favour large dipoles more than r²SCAN's do, so it probably exaggerates differences between layers. The slab's free faces can set its gap. The melt's height is fixed by an assumed volume for each oxide, which the added thickness mostly repeats.", "note": "This is one small glass. Its step scatters from glass to glass by 0.6 to 1.2 V, depending on the layer, so only the mean of many is a prediction. A state's shares are as the DFT code divides it among the atoms, and another division would give other shares.", "zero_of_the_shifts": "The blank only adds HfO₂ to HfO₂, which should shift nothing, yet its vacuum step lies 0.26 ± 0.05 V from that of the stack with no layer, for an unknown cause. So the zero of these shifts is unsure by about that much, and those from the blank were mostly more negative than the measured ones. This layer's mean shift is negative from the blank and positive from the stack with no layer, so the calculation doesn't show which way it moves a threshold.", "threshold_shift_of_all_cells_V": {"mean": -0.181, "standard_error": 0.074, "cells": 128, "mean_from_the_stack_with_no_layer": 0.084}, "r2SCAN": {"vacuum_step_hafnia_less_silica_eV": -1.962, "slab_gap_eV": 2.84, "highest_filled_state_shares": {"O": 0.94, "Si": 0.02, "Hf": 0.03, "Ac": 0.01, "Nb": 0.01}, "lowest_empty_state_shares": {"O": 0.32, "Si": 0.0, "Hf": 0.04, "Ac": 0.0, "Nb": 0.64}, "threshold_shift_V": 0.672, "largest_force_left_eV_per_angstrom": 0.053, "dopants": {"Ac": {"effective_coordination_number": 6.07, "oxygen_bond_angstrom": 2.531, "share_of_its_oxygens_on_Si": 0.31, "share_of_its_oxygens_on_Hf": 0.46}, "Nb": {"effective_coordination_number": 4.6, "oxygen_bond_angstrom": 1.913, "share_of_its_oxygens_on_Si": 0.28, "share_of_its_oxygens_on_Hf": 0.44}}, "Si_O_Si_bridges": 44, "oxygens_on_one_Si": 8, "O_O_bonds": 0}, "structure_from_the_learned_potentials": {"cell_angstrom": [10.5, 10.5, 30.0], "elements": "O Si O Si O O O Si Si Si Si O O O O O O O Si O O O O O O O O Si Si O O O Si Si Si Si O O O O O Si O Si Si O O Si O O O Si Si Si O O Si O O O O O O O O O O Si Si O O Si O O O Hf Hf O O O O Hf Hf O O Hf O O O Hf Hf O Hf O O O O O O Hf Hf Hf O Hf Hf O O O O O O O O O Hf Hf Hf O O O O Hf Hf O O O Hf O O Hf O Hf Hf O Hf O O O O Hf O O O O Ac Nb O O Nb O O O O O O O O O Nb O O Nb O Ac Nb O Nb O O O", "tags": "00011100100010000111001100100010110000110000111000011111110011111011111012211122112222122111112111222211121111111112222122222211112121212212222211111111111111111111111111", "positions_angstrom": [[5.39, 8.342, 5.884], [2.246, 3.444, 5.968], [2.34, 6.485, 7.952], [1.413, 8.685, 14.272], [9.188, 5.318, 10.732], [6.366, 9.284, 12.627], [1.194, 2.421, 5.25], [0.856, 8.887, 6.466], [7.846, 4.676, 10.104], [4.861, 2.137, 6.583], [2.404, 6.354, 6.323], [0.125, 1.775, 7.576], [9.649, 9.018, 10.473], [1.341, 10.381, 6.029], [5.27, 7.155, 8.2], [6.27, 3.005, 6.594], [5.158, 4.375, 8.443], [3.266, 3.741, 10.136], [1.841, 0.986, 11.102], [2.98, 4.108, 12.911], [3.773, 2.955, 5.676], [7.704, 4.504, 8.478], [9.111, 3.292, 16.379], [3.476, 0.727, 21.001], [3.962, 6.274, 5.954], [1.108, 8.76, 8.064], [2.448, 7.908, 10.205], [6.443, 4.4, 7.447], [5.823, 9.786, 6.498], [7.312, 9.922, 5.909], [7.553, 0.014, 10.468], [1.628, 7.661, 5.728], [5.689, 5.534, 11.946], [6.448, 2.732, 11.609], [0.986, 2.712, 8.556], [5.941, 8.342, 9.055], [6.418, 5.698, 6.455], [5.719, 9.681, 8.126], [0.351, 0.492, 11.443], [0.142, 9.142, 15.256], [4.353, 1.982, 8.134], [0.433, 1.247, 6.072], [5.031, 0.62, 6.024], [8.786, 10.09, 6.462], [10.124, 9.654, 11.91], [5.012, 8.614, 10.343], [4.156, 5.779, 11.433], [1.553, 7.498, 8.966], [9.752, 8.802, 6.199], [9.444, 0.815, 5.61], [1.853, 4.984, 5.633], [2.942, 4.701, 11.418], [0.172, 5.24, 10.128], [3.53, 8.84, 10.943], [8.784, 10.084, 12.785], [2.979, 10.358, 10.845], [7.304, 10.436, 12.073], [5.387, 2.395, 10.436], [0.121, 3.906, 9.203], [8.699, 10.322, 8.077], [7.531, 8.192, 9.265], [6.64, 5.63, 10.629], [5.898, 3.992, 12.498], [0.26, 6.647, 9.359], [1.647, 1.802, 9.724], [2.088, 3.343, 7.567], [1.411, 5.198, 11.172], [8.435, 9.538, 9.5], [4.507, 3.128, 9.283], [7.774, 3.219, 10.821], [6.784, 1.423, 12.516], [5.295, 6.881, 6.598], [5.933, 2.55, 19.046], [7.721, 0.566, 24.745], [7.393, 9.316, 22.932], [1.934, 7.536, 19.187], [7.065, 0.705, 19.006], [3.698, 6.563, 19.195], [10.162, 0.571, 24.695], [4.864, 9.323, 22.736], [1.624, 7.093, 14.686], [4.913, 5.818, 20.567], [1.03, 4.066, 23.221], [2.47, 4.065, 24.747], [4.911, 7.571, 24.694], [8.866, 5.816, 24.321], [8.754, 4.061, 20.931], [7.721, 4.066, 24.75], [2.143, 2.316, 22.933], [9.736, 2.218, 20.65], [7.806, 7.382, 18.631], [0.666, 0.574, 21.121], [4.699, 6.947, 17.213], [6.028, 0.679, 21.075], [2.471, 0.565, 24.747], [8.459, 2.381, 18.977], [5.157, 10.323, 18.856], [1.186, 5.62, 19.368], [7.393, 2.318, 22.934], [3.615, 5.816, 24.322], [3.616, 9.315, 24.321], [6.28, 4.068, 23.222], [0.804, 3.807, 20.98], [9.998, 5.766, 20.592], [9.509, 9.279, 20.713], [2.143, 9.316, 22.933], [6.056, 4.117, 21.057], [0.812, 7.466, 21.041], [3.499, 4.188, 20.403], [6.881, 0.544, 17.038], [3.066, 2.184, 19.023], [5.67, 7.661, 21.003], [3.561, 8.417, 17.454], [1.301, 4.429, 14.864], [4.62, 2.357, 20.553], [1.03, 0.566, 23.222], [8.867, 2.317, 24.323], [10.162, 4.072, 24.691], [10.116, 2.324, 22.737], [3.633, 2.246, 15.073], [7.721, 7.566, 24.746], [1.031, 7.567, 23.219], [8.866, 9.316, 24.321], [2.47, 7.565, 24.745], [10.115, 9.326, 22.735], [10.114, 5.825, 22.736], [4.762, 9.552, 20.626], [6.197, 5.769, 18.916], [8.628, 0.585, 20.782], [7.408, 4.053, 19.414], [2.143, 5.815, 22.932], [1.986, 0.42, 19.632], [6.28, 7.566, 23.221], [2.881, 9.09, 20.037], [6.28, 0.566, 23.22], [8.81, 5.553, 18.84], [7.393, 5.816, 22.935], [10.162, 7.572, 24.692], [8.743, 7.372, 20.622], [3.616, 2.316, 24.323], [4.865, 2.322, 22.738], [4.911, 4.07, 24.694], [4.912, 0.568, 24.693], [4.864, 5.825, 22.737], [7.826, 9.6, 15.609], [1.851, 3.748, 19.312], [1.8, 10.464, 17.577], [4.642, 7.123, 15.176], [10.45, 2.357, 16.884], [1.197, 3.953, 17.466], [5.55, 9.562, 14.964], [3.307, 5.463, 16.655], [7.798, 9.279, 19.377], [2.687, 9.545, 14.673], [6.523, 7.803, 17.147], [0.876, 1.941, 15.304], [2.214, 1.724, 12.498], [0.573, 2.114, 19.041], [2.26, 2.771, 14.098], [1.072, 7.364, 17.322], [9.116, 8.285, 17.34], [1.65, 5.769, 16.046], [6.045, 6.681, 13.015], [4.105, 0.14, 16.512], [5.03, 8.195, 13.726], [9.712, 0.453, 17.052], [0.268, 9.348, 17.148], [0.369, 9.256, 19.209], [0.653, 8.767, 12.796], [3.611, 8.36, 12.488]]}, "structure_after_r2SCAN": {"cell_angstrom": [10.5, 10.5, 30.0], "elements": "O Si O Si O O O Si Si Si Si O O O O O O O Si O O O O O O O O Si Si O O O Si Si Si Si O O O O O Si O Si Si O O Si O O O Si Si Si O O Si O O O O O O O O O O Si Si O O Si O O O Hf Hf O O O O Hf Hf O O Hf O O O Hf Hf O Hf O O O O O O Hf Hf Hf O Hf Hf O O O O O O O O O Hf Hf Hf O O O O Hf Hf O O O Hf O O Hf O Hf Hf O Hf O O O O Hf O O O O Ac Nb O O Nb O O O O O O O O O Nb O O Nb O Ac Nb O Nb O O O", "tags": "00011100100010000111001100100010110000110000111000011111110011111011111012211122112222122111112111222211121111111112222122222211112121212212222211111111111111111111111111", "positions_angstrom": [[5.39, 8.342, 5.884], [2.246, 3.444, 5.968], [2.34, 6.485, 7.952], [1.128, 8.761, 14.245], [9.184, 5.302, 10.727], [6.443, 9.285, 12.742], [1.194, 2.421, 5.25], [0.856, 8.887, 6.466], [7.838, 4.673, 10.102], [4.861, 2.137, 6.583], [2.404, 6.354, 6.323], [0.125, 1.775, 7.576], [9.619, 9.062, 10.426], [1.341, 10.381, 6.029], [5.27, 7.155, 8.2], [6.27, 3.005, 6.594], [5.158, 4.375, 8.443], [3.256, 3.79, 10.104], [1.882, 0.998, 11.065], [2.97, 4.171, 12.863], [3.773, 2.955, 5.676], [7.704, 4.504, 8.478], [8.872, 3.351, 16.054], [3.032, 0.967, 20.915], [3.962, 6.274, 5.954], [1.108, 8.76, 8.064], [2.455, 7.911, 10.2], [6.443, 4.4, 7.447], [5.823, 9.786, 6.498], [7.312, 9.922, 5.909], [7.457, -0.016, 10.43], [1.628, 7.661, 5.728], [5.684, 5.543, 11.938], [6.407, 2.742, 11.6], [0.986, 2.712, 8.556], [5.941, 8.342, 9.055], [6.418, 5.698, 6.455], [5.719, 9.681, 8.126], [0.388, 0.514, 11.39], [-0.217, 9.239, 15.125], [4.353, 1.982, 8.134], [0.433, 1.247, 6.072], [5.031, 0.62, 6.024], [8.786, 10.09, 6.462], [10.09, 9.717, 11.838], [5.031, 8.606, 10.363], [4.164, 5.831, 11.409], [1.553, 7.498, 8.966], [9.752, 8.802, 6.199], [9.444, 0.815, 5.61], [1.853, 4.984, 5.633], [2.94, 4.76, 11.373], [0.161, 5.254, 10.108], [3.533, 8.856, 10.928], [8.783, 10.23, 12.695], [3.016, 10.377, 10.779], [7.268, 10.442, 12.042], [5.339, 2.403, 10.44], [0.121, 3.906, 9.203], [8.699, 10.322, 8.077], [7.528, 8.175, 9.236], [6.641, 5.636, 10.628], [5.871, 4.003, 12.489], [0.24, 6.662, 9.339], [1.691, 1.823, 9.698], [2.088, 3.343, 7.567], [1.409, 5.246, 11.136], [8.393, 9.541, 9.474], [4.487, 3.138, 9.272], [7.741, 3.214, 10.815], [6.718, 1.42, 12.491], [5.295, 6.881, 6.598], [5.523, 2.802, 18.964], [7.224, 0.822, 24.649], [6.896, 9.572, 22.836], [1.53, 7.766, 19.128], [6.657, 0.962, 18.875], [3.253, 6.776, 19.166], [9.664, 0.826, 24.598], [4.367, 9.578, 22.639], [1.327, 7.189, 14.683], [4.49, 6.06, 20.485], [0.533, 4.321, 23.124], [1.973, 4.32, 24.651], [4.414, 7.826, 24.598], [8.369, 6.072, 24.224], [8.308, 4.315, 20.836], [7.224, 4.321, 24.653], [1.646, 2.571, 22.836], [9.294, 2.468, 20.526], [7.454, 7.657, 18.461], [0.204, 0.821, 21.02], [4.378, 7.077, 17.169], [5.575, 0.93, 21.003], [1.974, 0.82, 24.65], [8.047, 2.658, 18.848], [4.749, 10.604, 18.782], [0.735, 5.852, 19.262], [6.896, 2.573, 22.837], [3.118, 6.071, 24.225], [3.119, 9.57, 24.224], [5.783, 4.323, 23.126], [0.364, 4.04, 20.879], [9.542, 6.018, 20.482], [9.08, 9.545, 20.586], [1.646, 9.572, 22.836], [5.607, 4.353, 20.972], [0.369, 7.71, 20.953], [3.05, 4.422, 20.322], [6.511, 0.771, 16.938], [2.642, 2.427, 18.942], [5.236, 7.906, 20.935], [3.267, 8.556, 17.387], [1.246, 4.524, 14.742], [4.185, 2.59, 20.446], [0.532, 0.822, 23.125], [8.37, 2.572, 24.226], [9.664, 4.327, 24.595], [9.618, 2.579, 22.64], [3.556, 2.413, 15.031], [7.224, 7.821, 24.65], [0.533, 7.822, 23.122], [8.369, 9.571, 24.225], [1.973, 7.82, 24.648], [9.617, 9.581, 22.639], [9.617, 6.08, 22.639], [4.334, 9.795, 20.528], [5.746, 6.004, 18.819], [8.181, 0.849, 20.657], [6.974, 4.303, 19.318], [1.646, 6.07, 22.836], [1.561, 0.655, 19.541], [5.783, 7.822, 23.124], [2.466, 9.327, 19.958], [5.782, 0.821, 23.124], [8.389, 5.787, 18.727], [6.896, 6.071, 22.838], [9.664, 7.827, 24.595], [8.325, 7.626, 20.501], [3.118, 2.571, 24.226], [4.368, 2.577, 22.642], [4.414, 4.326, 24.597], [4.414, 0.823, 24.596], [4.367, 6.08, 22.641], [7.585, 9.936, 15.408], [1.426, 3.988, 19.228], [1.466, 10.652, 17.502], [4.378, 7.077, 15.103], [10.188, 2.476, 16.696], [0.789, 4.17, 17.35], [5.27, 9.546, 14.9], [2.966, 5.589, 16.706], [7.395, 9.529, 19.261], [2.32, 9.701, 14.665], [6.161, 7.99, 17.034], [0.763, 2.08, 15.205], [2.256, 1.748, 12.447], [0.166, 2.356, 18.931], [2.198, 2.847, 14.012], [0.765, 7.626, 17.241], [8.773, 8.524, 17.216], [1.345, 5.817, 15.992], [6.048, 6.662, 13.031], [3.812, 0.262, 16.4], [4.956, 8.129, 13.716], [9.417, 0.651, 16.875], [-0.013, 9.491, 17.013], [-0.042, 9.51, 19.102], [0.535, 8.754, 12.713], [3.562, 8.449, 12.496]]}, "run_times": ["melt and quench of 2 cells with the learned potential PET-MAD, 64 runs (170 atoms): 3,037 to 6,193 s each on 4 vCPUs (AMD EPYC, Intel Xeon).", "r²SCAN relaxation, 128 runs (170 atoms): 350 to 2,711 s each on 16 vCPUs (AMD EPYC, Intel Xeon).", "HSE06 single point, 4 runs (170 atoms): 1,071 to 3,193 s each on 16 vCPUs (AMD EPYC, Intel Xeon)."]}